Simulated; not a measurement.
{"formula": "Lu2PuO6", "space_group": "Immm", "property": "effective masses", "method": {"name": "r²SCAN without spin–orbit coupling or phonons, as the bare bands' conductivity masses, averaged over each edge's carriers at 300 K", "program": "The DFT code and BoltzTraP2 26.3.1", "known_error": "We have no test on magnets or on bands as narrow as its electrons', whose masses depend strongly on the functional, and whose real carriers often hop as small polarons."}, "notes": ["A carrier's mass is the harmonic mean over directions.", "The distance to the next band is the least at one k-point, among the states within 0.1 eV of the edge.", "The masses are averaged over magnetic domains.", "r²SCAN puts lutetium's filled 4f level too high, so it may form the valence top here or mix into it, where a real crystal's doesn't.", "The moments are held in their order, which a real crystal may have lost at 300 K. Another order, even of nearly the same energy, can halve or double a heavy mass.", "In reality an actinide's 5f bands are much changed by spin–orbit coupling and by correlation, which are left out, so the figures for any edge that is made of them are only a rough guide.", "The remaining notes are on the crystal's structure and ground state.", "A partly filled 5f shell has several states in r²SCAN, and a calculation can end in one that is up to 0.1 eV per atom above the lowest, with another gap and another ranking of the magnetic orders.", "r²SCAN puts the filled 5f levels of plutonium too high and the empty ones too low, so the real gap may be much wider than r²SCAN's, as it was by 1.5 to 2 eV in our tests of three dioxides.", "r²SCAN can choose the wrong magnetic order, or give one to a crystal that really has none."], "caution": "Some of these results are doubtful; see the notes after them.", "structure": {"cell": {"a": 3.815, "b": 5.247, "c": 10.774}, "sites": [["Lu", "4i", 0, 0, 0.3353], ["Pu", "2a", 0, 0, 0], ["O", "4h", 0, 0.2643, 0.5], ["O", "8l", 0, 0.2446, 0.1582]], "relaxed_in": "r²SCAN", "starting_structure": "a guess, made by putting other elements into a structure that a learned potential had relaxed, and scaling its cell"}, "values": {"electron_mass_mₑ": 11, "electron_masses_by_direction_mₑ": {"along c": 6.6, "along a": 12, "along b": 27}, "electron_density_of_states_mass_mₑ": 9.1, "effective_density_of_conduction_states_at_300_K_per_cm3": 6.9e+20, "distance_to_the_next_conduction_band_of_its_spin_eV": 0.4, "hole_mass_mₑ": 1.5, "hole_masses_by_direction_mₑ": {"along a": 1.1, "along b": 1.9, "along c": 2.0}, "hole_density_of_states_mass_mₑ": 2.4, "effective_density_of_valence_states_at_300_K_per_cm3": 9.5e+19, "distance_to_the_next_valence_band_of_its_spin_eV": 0.23}, "ground_state": {"method": "r²SCAN", "program": "dft", "energy_above_hull_meV_per_atom": 45, "magnetic_order": "antiferromagnetic", "kind_of_order_is_decided_in_this_method": false}, "notes_on_the_results": {"notes": ["The gap of these bands, 0.41 eV, is well under HSE06's, 1.75, so their edges may be other states than the real ones, or have other shapes.", "The magnetic cell is twice as large as the crystal's primitive cell. That folds the bands, so the next band can be the same one, brought from another wavevector.", "The remaining notes are on the crystal's structure and ground state.", "The ground state's moments on plutonium are the spins alone, without the orbital moments that spin–orbit coupling brings. The real moments on plutonium, and their order, may be quite different, or they may vanish.", "The magnetic order is undecided, since the lowest states are too close to rank with confidence.", "The gap depends on the order: in r²SCAN and on the same k-points, another state, with a net moment of 2.0 μB per formula unit, has a gap that is 0.21 eV narrower."]}, "run_times": {"this_property": ["r²SCAN single point with band energies, 6 runs (18 atoms, 240 k-points, spin-polarised): from 24 s (bands at 82 k-points) to 2.8 min (bands at 294 k-points) on 16 vCPUs, summing to 8.4 min.", "BoltzTraP2, band interpolation and Boltzmann transport (18 atoms, 10 bands, 599 irreducible k-points): 9 s on 4 vCPUs (AMD EPYC).", "Together these used 2.3 vCPU-hours."]}}